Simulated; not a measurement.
{"material": "amorphous Hf₅₇Al₄₃ oxide", "family": "amorphous high-κ oxides", "design": {"base": "Hf", "second": "Al", "second_percent": 43, "third": null, "third_percent": 0, "fourth": null, "fourth_percent": 0, "nitrogen": 0}, "nominal_atomic_percent": {"Al": 15.44, "Hf": 20.47, "O": 64.09}, "method": "One cell of this glass, which learned potentials quenched from the melt and DFT then relaxed. One cell's values scatter about the glass's. Springs kept the hot anions from pairing. So fast a quench leaves more disorder than a real glass has, and the composition may really crystallise or unmix. VASP then calculated the cells in r²SCAN+rVV10 at one k-point, without spin. A cell counts as relaxed if no force is over 0.15 eV/Å. A learned potential proposes how the ions follow a strain or a field, and directions in which it slides are pinned. That can leave one cell's modulus a fifth too high. The moduli are Voigt's averages, an upper bound. Neighbours are counted within 1.32 times the cation's usual distance to its three nearest anions, and their means are over the cations. The mean bond length averages each kind of bond's median. The formation energy is from the elements' crystals and molecules, whose runs had their own cutoff and k-meshes, with no correction. The electrons' responses are plain r²SCAN's. The spectrum is of independent electrons on a finer mesh, with the empty bands raised by HSE06's shift. Tauc's line is fitted where α is 30,000 to 200,000 per cm, and no gap is given where it ends well below the cells' lowest transitions. The index is at 633 nm, from ε∞ in a finite field, with that spectrum's dispersion.", "check_against_measurements": {"summary": "Against measurements on dense films and bulk glasses of oxides and oxynitrides, this method's mean error, and its root-mean-square error in a change, were: density 1% low and 5% (45 cases); Young's modulus 18% low and 21% (29 cases); index 1% high and 3% (34 cases); dielectric constant κ 3% low and 37% (76 cases); Tauc gap 13% low and 23% (31 cases, and 1 with no value). Over amorphous materials of all sorts, they were 1% high and 2% for 50 bond lengths, and 1% high and 13% for 53 coordination numbers. No formation energy or thermal conductivity was compared.", "properties": {"density": {"bar": "met", "least_change_taken_as_resolved": "12%"}, "Young's modulus": {"bar": "missed, with an error in a change of 21% (23% among films), against a bar of 11% and 64% for predicting no change", "least_change_taken_as_resolved": "26%"}, "refractive index": {"bar": "missed, with an error in a change of 4.1% among films, against a bar of 3.5% and 19% for predicting no change", "least_change_taken_as_resolved": "7%"}, "dielectric constant κ": {"bar": "missed, with an error in a change of 37% (45% among films), against a bar of 15% and 90% for predicting no change", "least_change_taken_as_resolved": "57%"}, "Tauc gap": {"bar": "missed, with an error in a change of 23%, against a bar of 9% and 39% for predicting no change", "least_change_taken_as_resolved": "26%"}, "mean bond length": {"bar": "missed, with an error in a change of 2.7% among films, against a bar of 2% and 22% for predicting no change", "least_change_taken_as_resolved": "4%"}, "mean coordination number": {"bar": "missed, with an error in a change of 13% (15% among films), against a bar of 10% and 69% for predicting no change", "least_change_taken_as_resolved": "17%"}}}, "atoms_in_the_cell": {"Al": 16, "Hf": 21, "O": 66}, "density_g_per_cm3": 7.453, "youngs_modulus_gpa": 144.114, "mean_coordination": 5.892, "mean_bond_length_angstrom": 2.003, "formation_energy_ev_per_atom": -3.524, "static_dielectric_constant": 17.119, "refractive_index": 1.963, "tauc_gap_ev": 5.68, "bulk_modulus_gpa": 138.999, "shear_modulus_gpa": 54.292, "electronic_dielectric_constant": 3.76, "hse06_gap_between_levels_at_gamma_ev": 5.3, "failures": [], "structure_from_the_learned_potential": {"cubic_cell_side_angstrom": 10.54, "positions_angstrom": {"Al": [[3.718, 6.846, 6.095], [8.328, 0.832, 1.028], [6.936, 10.136, 6.479], [3.769, 10.106, 5.217], [6.542, 5.95, 5.034], [4.493, 3.906, 1.348], [4.484, 7.819, 3.343], [3.081, 1.632, 6.89], [1.506, 8.24, 4.407], [5.885, 7.652, 7.581], [10.374, 7.344, 2.36], [7.056, 6.358, 2.153], [8.341, 8.249, 0.483], [10.318, 2.902, 2.342], [4.913, 1.076, 1.275], [6.767, 0.086, 9.226]], "Hf": [[9.608, 5.025, 4.37], [7.181, 3.303, 2.988], [1.92, 1.574, 10.32], [4.089, 3.559, 4.71], [9.482, 2.984, 9.951], [9.898, 10.351, 9.064], [2.09, 5.433, 3.092], [3.897, 3.901, 8.351], [2.221, 8.84, 7.82], [5.151, 8.581, 0.112], [6.585, 2.764, 6.611], [6.551, 0.203, 3.612], [0.007, 2.702, 6.763], [6.327, 5.325, 9.898], [2.527, 1.251, 3.131], [1.22, 5.61, 7.653], [1.203, 9.15, 0.715], [2.664, 6.38, 10.458], [8.539, 5.265, 7.723], [9.936, 0.004, 4.105], [9.172, 8.379, 6.598]], "O": [[2.156, 9.976, 4.249], [4.647, 6.6, 9.931], [5.919, 6.727, 3.517], [0.442, 6.647, 3.873], [2.261, 4.732, 9.342], [0.211, 9.303, 7.52], [3.18, 5.396, 7.138], [5.454, 6.431, 6.292], [8.231, 6.005, 5.699], [3.105, 8.421, 0.252], [0.218, 4.673, 5.955], [5.551, 10.34, 5.335], [5.359, 8.776, 2.122], [4.035, 7.968, 7.591], [7.125, 6.545, 8.409], [9.89, 6.744, 7.546], [9.122, 3.133, 3.923], [1.92, 7.525, 6.11], [7.6, 9.816, 0.255], [6.767, 1.944, 4.506], [3.416, 5.463, 4.646], [8.33, 9.918, 7.895], [9.908, 8.559, 10.261], [8.231, 4.565, 9.747], [6.444, 0.965, 7.577], [4.527, 0.507, 2.915], [1.616, 7.192, 8.892], [0.5, 1.445, 3.027], [6.158, 4.201, 5.052], [4.82, 3.937, 10.141], [1.563, 10.187, 9.426], [10.299, 8.75, 4.989], [3.161, 1.998, 8.765], [3.079, 10.423, 6.875], [0.237, 4.579, 2.682], [5.194, 0.166, 10.361], [10.174, 0.496, 0.456], [8.112, 10.251, 5.119], [0.652, 2.96, 0.579], [0.325, 9.033, 2.556], [4.494, 2.801, 6.662], [1.956, 2.989, 6.797], [2.731, 7.445, 3.121], [6.112, 4.149, 8.038], [3.572, 2.281, 1.103], [2.246, 0.243, 1.308], [10.414, 1.131, 5.684], [7.09, 8.371, 6.453], [8.676, 7.366, 2.022], [6.313, 4.806, 1.395], [5.053, 3.375, 2.958], [8.096, 1.421, 9.741], [1.042, 6.9, 1.141], [6.045, 8.972, 8.842], [2.475, 3.353, 3.454], [3.303, 5.211, 1.516], [0.081, 1.75, 8.641], [8.444, 0.135, 2.696], [6.588, 1.529, 1.768], [6.872, 7.174, 0.472], [8.766, 2.715, 1.427], [7.897, 5.235, 3.257], [10.333, 4.304, 8.461], [3.39, 1.498, 5.001], [8.486, 3.318, 6.911], [4.117, 8.341, 4.97]]}}, "structure_relaxed_by_dft": {"cubic_cell_side_angstrom": 10.527, "positions_angstrom": {"Al": [[3.714, 6.842, 6.083], [8.314, 0.829, 1.027], [6.932, 10.121, 6.474], [3.761, 10.108, 5.199], [6.538, 5.948, 5.012], [4.484, 3.892, 1.353], [4.468, 7.825, 3.332], [3.078, 1.632, 6.881], [1.505, 8.235, 4.399], [5.877, 7.634, 7.562], [10.359, 7.326, 2.35], [7.047, 6.348, 2.148], [8.332, 8.23, 0.476], [10.298, 2.905, 2.344], [4.892, 1.05, 1.282], [6.762, 0.089, 9.207]], "Hf": [[9.595, 5.032, 4.369], [7.171, 3.298, 2.98], [1.906, 1.568, 10.305], [4.072, 3.59, 4.725], [9.475, 2.984, 9.946], [9.878, 10.331, 9.057], [2.079, 5.438, 3.066], [3.894, 3.889, 8.339], [2.212, 8.829, 7.813], [5.156, 8.563, 0.092], [6.583, 2.758, 6.58], [6.544, 0.195, 3.611], [0.006, 2.691, 6.759], [6.32, 5.296, 9.88], [2.522, 1.272, 3.13], [1.222, 5.591, 7.638], [1.219, 9.13, 0.722], [2.671, 6.362, 10.432], [8.535, 5.261, 7.723], [9.937, 10.526, 4.095], [9.16, 8.363, 6.586]], "O": [[2.139, 9.973, 4.243], [4.647, 6.577, 9.9], [5.901, 6.732, 3.502], [0.434, 6.638, 3.87], [2.263, 4.709, 9.323], [0.202, 9.284, 7.518], [3.186, 5.381, 7.113], [5.449, 6.424, 6.27], [8.219, 6.004, 5.702], [3.108, 8.404, 0.224], [0.208, 4.661, 5.952], [5.544, 10.335, 5.338], [5.341, 8.779, 2.105], [4.03, 7.955, 7.587], [7.115, 6.536, 8.403], [9.889, 6.732, 7.531], [9.113, 3.137, 3.927], [1.919, 7.515, 6.103], [7.6, 9.8, 0.243], [6.768, 1.948, 4.505], [3.41, 5.492, 4.625], [8.309, 9.908, 7.887], [9.904, 8.542, 10.257], [8.225, 4.561, 9.741], [6.446, 0.97, 7.564], [4.514, 0.5, 2.932], [1.619, 7.173, 8.875], [0.497, 1.451, 3.026], [6.14, 4.202, 5.06], [4.815, 3.909, 10.135], [1.555, 10.169, 9.423], [10.295, 8.734, 4.989], [3.154, 1.983, 8.754], [3.07, 10.412, 6.864], [0.227, 4.581, 2.671], [5.189, 0.162, 10.346], [10.159, 0.506, 0.454], [8.115, 10.239, 5.117], [0.649, 2.955, 0.595], [0.317, 9.017, 2.554], [4.5, 2.786, 6.654], [1.959, 2.998, 6.795], [2.715, 7.459, 3.101], [6.105, 4.145, 8.027], [3.562, 2.271, 1.119], [2.241, 0.244, 1.314], [10.419, 1.114, 5.688], [7.082, 8.354, 6.434], [8.66, 7.348, 2.018], [6.315, 4.791, 1.398], [5.041, 3.375, 2.967], [8.086, 1.422, 9.729], [1.053, 6.87, 1.147], [6.045, 8.96, 8.819], [2.469, 3.373, 3.452], [3.313, 5.21, 1.508], [0.088, 1.749, 8.637], [8.434, 0.135, 2.691], [6.572, 1.511, 1.772], [6.86, 7.159, 0.469], [8.744, 2.711, 1.435], [7.863, 5.239, 3.284], [10.325, 4.294, 8.457], [3.37, 1.514, 4.997], [8.482, 3.314, 6.913], [4.099, 8.343, 4.96]]}}, "run_times": ["melt and quench on the learned potential PET-MAD-S 1.6 (with VASP's single points, to correct its pressure), 4 runs (103 atoms): 2,897 to 6,478 s each on 4 vCPUs (AMD EPYC, Intel Xeon).", "r²SCAN+rVV10 relaxation in VASP, 6 runs (103 atoms): 232 to 1,431 s each on 16 vCPUs (AMD EPYC, Intel Xeon).", "r²SCAN response to a field in VASP, 4 runs (103 atoms): 755 to 1,940 s each on 16 vCPUs (AMD EPYC, Intel Xeon).", "r²SCAN+rVV10 force constants in VASP, 4 runs (103 atoms): 427 to 759 s each on 16 vCPUs (AMD EPYC, Intel Xeon).", "r²SCAN+rVV10 elastic constants in VASP, 6 runs (103 atoms): 656 to 1,142 s each on 16 vCPUs (AMD EPYC, Intel Xeon).", "HSE06 levels in VASP, 4 runs (103 atoms): 126 to 243 s each on 16 vCPUs (AMD EPYC, Intel Xeon).", "r²SCAN optical spectrum in VASP, 4 runs (103 atoms): 424 to 950 s each on 16 vCPUs (AMD EPYC, Intel Xeon).", "melt and quench on the learned potential PET-MAD-S 1.6, 2 runs (103 atoms): 4,311 to 4,903 s each on 4 vCPUs (Intel Xeon)."]}